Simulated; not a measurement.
{"formula": "Ca3Fe2O6", "space_group": "I4/mmm", "property": "band gap and magnetic moments under pressure", "method": {"name": "r²SCAN+U (U = 2.5 eV on Fe), from cells of slightly less and more volume with the shape and atoms relaxed, at 0 K", "program": "dft", "known_error": "In our tests of r²SCAN on nine mostly stiff crystals without moments, the gap's dE/d ln V was on average 1.0 eV from the measured one and its dE/dP 7 meV per GPa, though a soft crystal's error per GPa can be many times that, and those tests say nothing of a magnet's slopes."}, "notes": ["The remaining notes are on the crystal's structure and ground state.", "In our tests on oxides, the gap in r²SCAN with a U missed measured ones by 0.5 eV on average, and was about as often too wide as too narrow.", "r²SCAN+U can choose the wrong magnetic order, or give one to a crystal that really has none."], "caution": "Some of these results are doubtful; see the notes after them.", "values": {"gap_slope_with_pressure_meV_per_GPa": -6.5, "gap_slope_with_log_volume_eV": 0.87, "least_direct_gap_slope_with_log_volume_eV": null, "log_moment_slope_with_log_volume": 0.15, "hydrostatic_bulk_modulus_GPa": 133}, "structure": {"cell": {"a": 3.819, "c": 18.809}, "sites": [["Ca", "2a", 0, 0, 0], ["Ca", "4e", 0, 0, 0.1806], ["Fe", "4e", 0, 0, 0.399], ["O", "4e", 0, 0, 0.2992], ["O", "8g", 0, 0.5, 0.0817]], "relaxed_in": "r²SCAN+U (U = 2.5 eV on Fe)", "starting_structure": "a calculated one from the Open Quantum Materials Database"}, "ground_state": {"method": "r²SCAN+U", "program": "dft", "energy_above_hull_meV_per_atom": 43, "band_gap_eV": 2.44, "magnetic_order": "antiferromagnetic"}, "notes_on_the_results": {"notes": ["With 2% less and more volume (steps of 0.02 in ln V), and the shape and atoms relaxed, in the same magnetic order, the pressure changes by +2.77 and −2.55 GPa, which is a bulk modulus of 133 GPa. Each 1% of volume changes a by 0.30% and c by 0.40%.", "The r²SCAN+U gap changes by −19 meV when squeezed and by +16 meV when stretched, so dE/d ln V is 0.87 eV and dE/dP is −6.5 meV per GPa.", "The least direct gap changes by −15 meV when squeezed and by −36 meV when stretched. Those make no single slope. The squeezed side alone gives a dE/d ln V of 0.73 eV and the stretched side −1.80, and neither counts as a result.", "The integral of the spin density's size, which is 0.81 μB per atom, changes by −0.30% when squeezed and by +0.29% when stretched, so d ln m/d ln V is 0.15.", "A slope of under 1 eV in the volume is within the method's error, so even its sign is unsure."]}, "run_times": {"this_property": ["r²SCAN+U relaxation in a fixed cell, 6 runs (22 atoms, 189 k-points, spin-polarised): from 19 s (2 steps) to 45 s (4 steps) on 16 vCPUs (AMD EPYC), summing to 3.0 min.", "r²SCAN+U single point with band energies, 3 runs (22 atoms, 189 k-points, bands at 36 k-points, spin-polarised): 25 to 30 s each on 16 vCPUs (AMD EPYC), summing to 81 s.", "Together these used 69 vCPU-minutes."]}}